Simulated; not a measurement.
{"formula": "Bi2Si3O9", "space_group": "P6_3/m", "property": "point defect", "of": {"defect": "F on O's site", "site": ["O", "12i", 0.0787, 0.6632, 0.6086]}, "method": {"name": "HSE06 supercell at one k-point, with the atoms held where r²SCAN left them after a search in PBEsol, and corrected for its size", "program": "VASP 6.6.1, with our DFT code for the band gap and the permittivities, and pydefect 0.10.1 for the correction", "known_error": "Twenty donors' levels were 0.13 eV from measured ones on average, but the eight deeper than 0.1 eV were 0.3 off and the worst 1.2."}, "notes": ["Charges from +1 to −1 were calculated, in a supercell of 84 atoms whose images lie 9.5 Å apart. There, at one mean-value k-point, away from Γ, VASP relaxed twelve defect structures with PBEsol, and then, with r²SCAN, the best at each charge that the defect held. A relaxation stops, often at its first step in the second functional, once it is predicted to gain under 4 meV more in the first or 8 meV in the second, and that gain is counted. One that runs out of steps may have up to 50 meV left. The size correction (after Kumagai and Oba) uses a static permittivity of 7.3 to 11.1 by axis. Of two sites it is on the one that is lowest at a charge of +1, by 1.23 eV in PBEsol. Its other charges were started only there, and on another site its levels may differ.", "Only the nearest neighbours are listed, so longer bonds may be left out.", "In such a compound of Bi, HSE06's gap may be too wide as well as too narrow, and the levels' depths err with it.", "The remaining notes are on the crystal's structure and ground state.", "With spin–orbit coupling a gap in r²SCAN is usually too narrow, so it needn't be nearer the real one than the gap without."], "structure": {"cell": {"a": 6.844, "c": 9.51}, "sites": [["Bi", "4f", "1/3", "2/3", 0.0252], ["Si", "6h", 0.2793, 0.0653, 0.25], ["O", "6h", 0.0565, 0.8102, 0.25], ["O", "12i", 0.0787, 0.6632, 0.6086]], "relaxed_in": "r²SCAN", "starting_structure": "a calculated one from the Materials Project"}, "values": {"host_band_gap_eV": 5.09, "stable_charges": [1, -1], "transition_levels": [{"charges": "+1/-1", "above_valence_band_eV": 4.1, "below_conduction_band_eV": 0.99}]}, "ground_state": {"method": "r²SCAN", "program": "our DFT code", "energy_above_hull_meV_per_atom": 3, "magnetic_order": "none"}, "notes_on_the_results": {"notes": ["VASP then ran HSE06 on three of the defect's structures and on the perfect cell, with the atoms held. Those are the states that were stable in r²SCAN or might become so, and the hybrid hasn't tested any other charge. The valence-band top is the perfect cell's highest level, moved by r²SCAN's step from its k-point to the true top, and the gap of 5.1 eV is HSE06's by our DFT code. These values leave out spin–orbit coupling, which narrows the ground state's gap by 0.31 eV.", "As the Fermi level rises through the gap, the defect's charge goes from +1 to −1. (+1/−1) lies 4.10 eV above the valence-band top and 0.99 eV below the conduction-band bottom. It takes more than one electron at once (negative U), and there the charge 0 lies 0.10 eV higher.", "Counting from the valence-band top, the study from r²SCAN's energies, in the same gap, has (+1/−1) at 4.06 eV.", "At a charge of +1, it has 1 Si at 1.64 Å, where O had 1 Si at 1.61 Å and 1 Bi at 2.15 Å (of which 1 Bi is now 2.54 Å away). At a charge of −1, it has 1 Si at 1.76 Å, where O had 1 Si at 1.61 Å and 1 Bi at 2.15 Å (of which 1 Bi is now 2.83 Å away), and lies 1.8 Å off the site.", "The remaining notes are on the crystal's structure and ground state.", "Without spin–orbit coupling, a wide gap in r²SCAN of an oxide of Bi is typically within about 10% of the measured edge of absorption."]}, "run_times": {"this_property": ["Our DFT code, r²SCAN single point (28 atoms, 48 k-points): 11 s on 4 vCPUs (AMD EPYC).", "Our DFT code, r²SCAN single point (28 atoms, 144 k-points): 8 s on 16 vCPUs (AMD EPYC).", "Our DFT code, HSE06 single point (28 atoms, 18 k-points): 41 s on 16 vCPUs (AMD EPYC).", "Our DFT code, r²SCAN single point with band energies (28 atoms, 75 k-points, bands at 4 k-points): 20 s on 4 vCPUs (AMD EPYC).", "Our DFT code, r²SCAN DFPT Γ-point phonons, permittivity and Born charges with their ground state (28 atoms, 48 k-points, further k-points of its own for the field's response): 85 s on 16 vCPUs (Intel Xeon).", "pydefect, finite-size charge corrections, 13 runs: 2 to 3 s each on 4 vCPUs, summing to 29 s.", "Its runs, timed or not, include those on the perfect crystal, and the semilocal search for the defect's structures."]}}